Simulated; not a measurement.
{"formula": "K2NaGaAs2", "space_group": "Ibam", "property": "electronic permittivity and Born charges", "method": {"name": "HSE06 perturbation theory, with the ions held, on the structure from r²SCAN+rVV10", "program": "dft", "known_error": "In our tests of HSE06 on 19 crystals without moments, the electronic permittivity was typically 2% from the measured one, and at worst 35% too low."}, "notes": ["Those differ slightly, which adds to the error of any difference between the runs, and can by itself fail a check.", "The indices and the reflectance, at normal incidence, hold well below the gap and above the vibrations, and the polarisability is by Clausius and Mossotti's relation. A single permittivity is a mean over directions, and the single index and the reflectance follow from the mean electronic permittivity. The principal indices are listed lowest first, and the birefringence is their spread.", "Tensors have x along a and y in the plane of a and b, and a Born tensor is that of the atom at its site's listed position, with a row for each direction of the field.", "The structure's stability wasn't tested in HSE06.", "The remaining notes are on the crystal's structure and ground state.", "The gap in r²SCAN+rVV10 is typically 20 to 30% too narrow, by our tests."], "caution": "Some of these results are doubtful; see the notes after them.", "structure": {"cell": {"a": 6.671, "b": 14.743, "c": 6.535}, "sites": [["K", "8j", 0.2401, 0.1727, 0], ["Na", "4a", 0, 0, 0.25], ["Ga", "4b", 0.5, 0, 0.25], ["As", "8j", 0.2032, 0.4046, 0]], "relaxed_in": "r²SCAN+rVV10", "starting_structure": "a measured one from the Crystallography Open Database"}, "values": {"electronic_permittivity": 6.35, "refractive_index": 2.52, "principal_refractive_indices": [2.32, 2.485, 2.735], "birefringence": 0.416, "reflectance_below_the_gap": 0.186, "electronic_polarisability_Å3_per_formula_unit": 24.6, "electronic_permittivity_tensor": [[6.17, 0, 0], [0, 5.38, 0], [0, 0, 7.48]], "born_charges_e": [{"site": "K", "mean": 1.15, "tensor": [[1.01, -0.28, 0], [-0.1, 1.34, 0], [0, 0, 1.1]]}, {"site": "Na", "mean": 0.81, "tensor": [[1.38, 0, 0], [0, 0.23, 0], [0, 0, 0.83]]}, {"site": "Ga", "mean": 2.04, "tensor": [[1.45, 0, 0], [0, 0.96, 0], [0, 0, 3.7]]}, {"site": "As", "mean": -2.57, "tensor": [[-2.42, 0.67, 0], [0.53, -1.93, 0], [0, 0, -3.36]]}]}, "ground_state": {"method": "r²SCAN+rVV10", "program": "dft", "energy_above_hull_meV_per_atom": 0, "magnetic_order": "none"}, "notes_on_the_results": {"notes": ["The field's k-mesh was a little too coarse. So HSE06's response is corrected by two thirds of the change that r²SCAN shows from that mesh to a converged one, since HSE06's electronic permittivity changed by about that share in our tests. Uncorrected, the mean electronic permittivity is 6.20.", "Where the gap without exact exchange is narrow or closed, as it is here, HSE06's electronic permittivity can be far off."]}, "run_times": {"this_property": ["HSE06 single point (12 atoms, 32 k-points): 28 s on 16 vCPUs (Intel Xeon).", "HSE06 DFPT permittivity and Born charges with their ground state (12 atoms, 32 k-points): 9.4 min on 32 vCPUs (AMD EPYC).", "r²SCAN DFPT permittivity and Born charges with their ground state (12 atoms, 32 k-points): 2.0 min on 16 vCPUs (Intel Xeon).", "r²SCAN DFPT permittivity and Born charges with their ground state (12 atoms, 75 k-points, further k-points of its own for the field's response): 4.5 min on 4 vCPUs (Intel Xeon Platinum 8488C).", "Together these used 6.0 vCPU-hours."]}}